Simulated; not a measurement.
{"formula": "LiZrPdAl", "space_group": "F-43m", "property": "refractive index and optical absorption", "method": {"name": "r²SCAN by independent particles, moved to HSE06's gap, without excitons, local fields, phonons or spin–orbit coupling", "program": "dft", "known_error": "In our tests on 54 crystals with direct gaps over 1.2 eV, it missed the refractive index measured below the gap by 3% on average, while Abbe numbers were about a quarter too high, and absorption near the edge was often only half the measured."}, "notes": ["The onsets share the error of HSE06's gap. In our tests on nine compounds of Pd, Pt or Ir without moments, none an oxide, fluoride or chloride, HSE06 missed the measured gap by 0.3 eV on average, either way.", "The remaining notes are on the crystal's structure and ground state.", "In an intermetallic compound, boride, carbide or silicide of a transition metal, the gap in r²SCAN can be too wide as well as too narrow."], "caution": "Some of these results are doubtful; see the notes after them.", "values": {"refractive_index_at_long_wavelengths": 4.36, "electronic_permittivity": 19.0, "refractive_index_at_589_nm": 4.57, "abbe_number": null, "onset_of_direct_absorption_at_1_per_μm_eV": 1.45, "onset_above_band_gap_eV": 0.37, "onset_of_direct_absorption_at_10_per_μm_eV": 1.66, "direct_absorption_at_589_nm_per_μm": 64, "efficiency_of_an_ideal_solar_cell_0.5_μm_thick_by_direct_absorption_percent": 21.9}, "structure": {"cell": {"a": 6.339}, "sites": [["Li", "4a", 0, 0, 0], ["Zr", "4c", 0.25, 0.25, 0.25], ["Pd", "4b", 0.5, 0.5, 0.5], ["Al", "4d", 0.75, 0.75, 0.75]], "relaxed_in": "r²SCAN", "starting_structure": "a calculated one from the Open Quantum Materials Database"}, "ground_state": {"method": "r²SCAN", "program": "dft", "energy_above_hull_meV_per_atom": 0, "magnetic_order": "none"}, "notes_on_the_results": {"notes": ["Every transition is moved up by 0.24 eV, which makes the least direct gap 1.45 eV, as in HSE06. The band gap in HSE06 is 1.08 eV, and without phonons nothing is absorbed between the two.", "The transition across r²SCAN's least direct gap, at X, is weak: its Kane energy 2|p|²/m is 0.92 eV, as a mean over polarisations. That is summed over the 2 transitions within about 0.03 eV of the lowest. The first transition at that point whose mean Kane energy is 1 eV or more lies 0.79 eV higher.", "Up to 8 eV, the mean ε₂, smoothed by 0.1 eV, has peaks of 34 at 1.9 eV, 28 at 2.8 eV, 12 at 3.9 eV and 16 at 5.3 eV.", "Light of 589 nm lies above the direct gap, so the index there is the real part of a complex one, which we haven't tested and which can change fast with the wavelength. The index doesn't rise from 656 nm to 486, where it is 6.28 and 4.54, so it has no Abbe number.", "Sunlight (AM1.5G) offers 44.6 mA/cm² above the band gap of 1.08 eV, of which a film 500 nm thick on a mirror, with no reflection at its front, absorbs 30.6 by direct transitions. With only the radiative loss of a perfect absorber with that gap, a film's efficiency would be 21.9%. With so indirect a gap a real film also absorbs with a phonon's help, as silicon does, and could be far more efficient."]}, "run_times": {"this_property": ["HSE06 single point with band energies (4 atoms, 6×6×6 k-mesh, bands at 3 k-points): 6 s on 16 vCPUs (AMD EPYC).", "r²SCAN single point with independent-particle optics (4 atoms, 8×8×8 k-mesh, 42 bands, k·p interpolation between the k-points): 13 s on 4 vCPUs (AMD EPYC).", "r²SCAN single point with independent-particle optics (4 atoms, 8×8×8 k-mesh, 1 k-point for the optics, 17 empty bands): 4 s on 4 vCPUs (AMD EPYC).", "Together these used 2.7 vCPU-minutes."]}}